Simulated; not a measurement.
{"formula": "K2Te4O9", "space_group": "P2_1/c", "property": "spin–orbit splittings at the band edges", "method": {"name": "r²SCAN with spin–orbit coupling", "program": "dft", "known_error": "In our tests on 11 semiconductors with no atom heavier than tellurium, r²SCAN's split-off energies were typically 5% under the measured ones (in Carrier and Wei, arXiv:cond-mat/0403409), while its gaps are usually too narrow, and its spin splittings have had only one test against measurement (Sakano et al., arXiv:1205.3005)."}, "notes": ["The bands, and so the gap, were made self-consistent with spin–orbit coupling, with no atom moved.", "The crystal has an inversion, which with time reversal keeps every level twofold, so no band's spins are split.", "Coordinates of k are in the reciprocal axes of the conventional cell.", "The remaining notes are on the crystal's structure and ground state.", "The gap in r²SCAN is typically 20 to 30% too narrow, by our tests."], "structure": {"cell": {"a": 7.574, "b": 17.93, "c": 8.018, "beta": 106.95}, "sites": [["K", "4e", 0.1267, 0.0885, 0.1378], ["K", "4e", 0.1574, 0.7454, 0.1272], ["Te", "4e", 0.1754, 0.0913, 0.6768], ["Te", "4e", 0.3593, 0.5787, 0.3499], ["Te", "4e", 0.38, 0.2404, 0.9596], ["Te", "4e", 0.3942, 0.5834, 0.9104], ["O", "4e", 0.1299, 0.1589, 0.8363], ["O", "4e", 0.1635, 0.006, 0.8292], ["O", "4e", 0.2022, 0.2034, 0.5204], ["O", "4e", 0.2088, 0.6448, 0.4156], ["O", "4e", 0.2601, 0.5913, 0.1014], ["O", "4e", 0.3899, 0.0576, 0.4206], ["O", "4e", 0.4075, 0.6915, 0.9177], ["O", "4e", 0.4376, 0.089, 0.7633], ["O", "4e", 0.4476, 0.1744, 0.1517]], "relaxed_in": "r²SCAN", "starting_structure": "a calculated one from the Materials Project"}, "values": {"r²SCAN_gap_without_the_coupling_eV": 3.42, "r²SCAN_gap_with_the_coupling_eV": 3.38, "valence_top_at": "zone-boundary point k = (0.5, 0, 0)", "conduction_bottom_at": "near k = (0.08, 0, −0.12)", "valence_spin_splitting_meV": 0, "valence_spin_splitting_coefficient_α_eV_Å": 0, "conduction_spin_splitting_meV": 0, "conduction_spin_splitting_coefficient_α_eV_Å": 0}, "ground_state": {"method": "r²SCAN", "program": "dft", "energy_above_hull_meV_per_atom": 0, "magnetic_order": "none"}, "notes_on_the_results": {"notes": ["Without the coupling, neither edge is a threefold level that lies clear of the other bands, so no split-off energy is given."]}, "run_times": {"this_property": ["r²SCAN+SOC single point with band energies (60 atoms, 12 k-points, with a search for the band edges over many further k-points): 80 s on 16 vCPUs (Intel Xeon)."]}}